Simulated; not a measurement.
{"formula": "Ca4Ta2O9", "space_group": "P-3c1", "property": "pair of antisites", "of": {"defect": "Ca and Ta on each other's sites", "charge": 0}, "method": {"name": "r²SCAN supercell, relaxed in a fixed cell", "program": "dft", "known_error": "It wasn't checked against measurement; in our tests larger cells changed it by up to 0.52 eV, and may change it by more where the two atoms aren't neighbours or leave their sites."}, "notes": ["Two nearby atoms of unlike elements, from among Ca and Ta, were exchanged in a supercell of 120 atoms that repeats every 11.2 Å, and all atoms were relaxed in the fixed cell.", "Only the neutral defect was calculated, though in a crystal with a gap a charged one may cost less.", "An element's sites are numbered in the order in which the structure lists them.", "The values leave out spin–orbit coupling.", "The remaining notes are on the crystal's structure and ground state.", "In a wide-gap oxide of Ti, V, Nb, Ta, Mo or W, the gap in r²SCAN is typically 0 to 15% below the measured edge of absorption, by our tests."], "caution": "The crystal's structure or ground state is in some doubt; see the notes after the results.", "values": {"energy_to_exchange_two_nearby_atoms_eV": 1.86}, "structure": {"cell": {"a": 5.624, "c": 14.736}, "sites": [["Ca", "4d", "1/3", "2/3", 0.0245], ["Ca", "4d", "1/3", "2/3", 0.3051], ["Ta", "4c", 0, 0, 0.1464], ["O", "6f", 0.2617, 0, 0.25], ["O", "12g", 0.0403, 0.3233, 0.911]], "relaxed_in": "r²SCAN", "starting_structure": "a calculated one from the Materials Project"}, "ground_state": {"method": "r²SCAN", "program": "dft", "energy_above_hull_meV_per_atom": 16, "magnetic_order": "none"}, "notes_on_the_results": {"notes": ["The cheapest pair is Ca2–Ta (3.32 Å), whose exchange takes 1.86 eV.", "The mean distance to the atoms that were nearest to each site goes from 2.32 to 2.02 Å with Ta on Ca2's site (6 O, which end at 1.86 to 2.23 Å) and from 2.02 to 2.36 Å with Ca on Ta's site (6 O, which end at 2.20 to 2.60 Å). The distances that shorten by 0.4 Å or more, to under 3.6 Å, are 1 O–Ta from 2.39 to 1.93 Å, 1 Ca–O from 3.93 to 3.50 Å, 2 O–O from 3.13 to 2.71 Å, 2 O–O from 3.65 to 2.91 Å, 1 O–O from 3.41 to 2.91 Å and 1 O–O from 3.65 to 3.05 Å.", "The crystal's gap in r²SCAN is 5.09 eV, and the swap leaves 6.0 electrons in it, about 0.5 eV above the valence band, and 2.0 empty states in it, about 4.7 eV above the valence band. Further empty levels lie down to about 0.2 eV under the conduction band, and further filled levels lie up to about 0.3 eV above the valence band.", "A learned potential (PET-OMat) gave DFT its first guess, and found no other low minimum by pushing the atoms around this pair, leaving aside any in which it goes back. Further pairs were relaxed only with that potential, which puts Ca1–Ta (3.71 Å) and Ca1–Ta (4.11 Å) higher, though it can misrank them.", "The remaining notes are on the crystal's structure and ground state.", "The crystal lies 16 meV per atom above another structure of this formula, one from the Materials Project in space group P2_1/c."]}, "run_times": {"this_property": ["The learned potential PET-OMat, relaxations of a supercell with an antisite pair (120 atoms, 3 defect positions): 89 s on 16 vCPUs (AMD EPYC).", "r²SCAN relaxation in a fixed cell, 2 runs (120 atoms, 9 k-points): 2.7 min (6 steps) and 2.9 min (5 steps) on 16 vCPUs (Intel Xeon).", "r²SCAN single point, 3 runs (120 atoms): from 2.5 min (9 k-points, spin-polarised) to 3.7 min (18 k-points) on 16 vCPUs (Intel Xeon), summing to 8.8 min.", "r²SCAN single point (30 atoms, 72 k-points): 26 s on 4 vCPUs (Intel Xeon Platinum 8488C).", "Together these used 4.3 vCPU-hours.", "Its runs, timed or not, include those on the perfect crystal."]}}